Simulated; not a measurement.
{"guest": "Sn", "face": "Ir(211)", "about": "Sn in place of Ir, from the face inwards. That bears on whether it gathers at the face of a growing film of Ir, or is buried in it. The face was cut from the crystal with a = 3.86 Å. It has (111) terraces three atoms wide, between (100) steps.", "method": "Plane-wave PAW DFT in VASP 6.6.1, with its usual datasets at 450 eV. rev-vdW-DF2 made the structures, from the proposals of the learned potential PET-MAD. RPBE, BEEF-vdW and r²SCAN+rVV10 are single points on those, with all lengths scaled to each one's own lattice. The face is an ideal one, in a small cell with no other defect, and energies are electronic unless they say otherwise. The slab is Ir56, 10.1 Å thick with its lowest 16 atoms held, in a cell of 0.73 nm² by 23.7 Å. Its k-mesh is 3×3 for structures and 4×4 shifted for energies, which are extrapolated from a Gaussian smearing of 0.2 eV, and have a dipole correction. The slab's runs have no spin, and each state was tested for a magnet from one start in rev-vdW-DF2. Against rev-vdW-DF2's, lengths are +0.7% in RPBE, +0.6% in BEEF-vdW, -0.4% in r²SCAN+rVV10. The guest is counted from solid α-Sn, and the atom that it replaces from solid Ir.", "search": "One Ir atom was replaced in each of 4 of its planes. At each site, PET-MAD relaxed 32 starts up to 1.5 Å off the site, and DFT the lowest one or two that stayed within 2.4 Å of it and left the other atoms on theirs. Any structure in which whole planes of the film had slid was set aside, even if lower, since these values are for the unfaulted film. The guest may be lower between the atoms, on top of the face, or where a neighbour has filled the site, none of which is sought here, and nor is any barrier.", "known_errors": ["Our check against measurements, mostly quoted ones, had only lone atoms in pure metals, with no halogen and only two on a lattice site. It added the interstitials' zero-point energies. For the deepest H's energy against the enthalpy of solution in the bulk, in 14 cases (H), rev-vdW-DF2 was off by a mean 0.11 eV (24% of their mean size), and by 21% in the changes between them, which met our mark. The first figure is 42% in RPBE, 52% in BEEF-vdW and 23% in r²SCAN+rVV10. For the face's state against the deepest, beside the enthalpy of segregation, in 15 cases (C, S, Si and H), rev-vdW-DF2 was off by a mean 0.29 eV (23% of their mean size), and by 56% in the changes between them, which missed our mark. The first figure is 25% in RPBE, 25% in BEEF-vdW and 30% in r²SCAN+rVV10. Those on a lattice site were off by 0.70 eV (50%) and 0.75 eV (79%), against measurements that we had marked beforehand as weak.", "In random samples, the differences between a case's states and tops moved by a mean 0.01 eV (1% of their mean size) and at most 0.10 eV, in 174 cases, with two more k-points each way in rev-vdW-DF2. Lone atoms' formation energies then moved by a mean 0.01 eV (1% of their mean size) and at most 0.14 eV, in 171 cases. The Bader charges' grid wasn't tested.", "Our DFT code, a second code with its own datasets, differed on the energies between states and tops by a mean 0.02 eV (1% of their mean size) and at most 0.14 eV, in 122 cases, and in r²SCAN+rVV10 by a mean 0.02 eV (1% of their mean size) and at most 0.15 eV, in 122 cases. It didn't repeat the formation energies.", "On lattice sites, a larger slab moved those differences in rev-vdW-DF2 by a mean 0.11 eV (13% of their mean size) and at most 0.53 eV, in 18 cases, and the formation energies by a mean 0.09 eV (5% of their mean size) and at most 0.59 eV, in 20 cases.", "Between the atoms, a larger slab moved those differences in rev-vdW-DF2 by a mean 0.08 eV (4% of their mean size) and at most 0.37 eV, in 9 cases, and the formation energies by a mean 0.05 eV (4% of their mean size) and at most 0.20 eV, in 9 cases.", "With three times the starts, on the same potential, 1 of 119 states and 1 of 15 tops were new or over 0.05 eV lower."], "sites": [{"site_under_the_outermost_atoms_Å": 0.0, "the_guest_lies": "in the site", "formation_energy_eV": {"rev-vdW-DF2": -2.38, "RPBE": -2.07, "BEEF-vdW": -2.21, "r²SCAN+rVV10": -2.46, "range": "0.39 eV, 17% of their mean size", "signs": "agree"}, "energy_over_that_at_4.6_Å_eV": {"rev-vdW-DF2": -3.21, "RPBE": -2.97, "BEEF-vdW": -2.96, "r²SCAN+rVV10": -3.14, "range": "0.25 eV, 8% of their mean size", "signs": "agree"}, "in_rev-vdW-DF2": {"move_off_the_site_Å": 0.42, "height_over_the_clean_face's_outermost_atoms_Å": 0.4, "nearest_neighbours_Å": {"Ir": [2.83, 2.83, 2.85, 2.93, 2.93, 2.96, 2.96]}, "bader_charge_e": 0.65, "largest_move_of_a_film_atom_Å": 0.08, "it_and_its_neighbours_Å": "Sn 0.00 0.00 0.40; Ir 1.66 2.26 0.02; Ir -1.88 -2.08 0.02; Ir 1.71 -1.39 -1.42; Ir -0.94 2.54 -0.72; Ir -2.67 0.41 -0.72; Ir 0.83 1.08 -2.23; Ir -0.89 -1.03 -2.23"}}, {"site_under_the_outermost_atoms_Å": 0.7, "the_guest_lies": "in the site", "formation_energy_eV": {"rev-vdW-DF2": -1.46, "RPBE": -1.23, "BEEF-vdW": -1.36, "r²SCAN+rVV10": -1.57, "range": "0.34 eV, 24% of their mean size", "signs": "agree"}, "energy_over_that_at_4.6_Å_eV": {"rev-vdW-DF2": -2.3, "RPBE": -2.12, "BEEF-vdW": -2.11, "r²SCAN+rVV10": -2.25, "range": "0.19 eV, 9% of their mean size", "signs": "agree"}, "in_rev-vdW-DF2": {"move_off_the_site_Å": 0.72, "height_over_the_clean_face's_outermost_atoms_Å": -0.04, "nearest_neighbours_Å": {"Ir": [2.76, 2.77, 2.77, 2.77, 2.88, 2.88, 3.26, 3.26, 3.36]}, "bader_charge_e": 0.79, "largest_move_of_a_film_atom_Å": 0.06, "it_and_its_neighbours_Å": "Sn 0.00 0.00 -0.04; Ir 1.03 -2.57 -0.01; Ir 2.72 -0.50 -0.01; Ir -0.65 2.32 -1.41; Ir -2.40 0.17 -1.41; Ir 1.99 1.97 -0.70; Ir -1.53 -2.35 -0.70; Ir 1.07 0.87 -3.00; Ir -0.64 -1.22 -3.00; Ir 1.95 -1.59 -2.26"}}, {"site_under_the_outermost_atoms_Å": 2.2, "the_guest_lies": "in the site", "formation_energy_eV": {"rev-vdW-DF2": 0.42, "RPBE": 0.48, "BEEF-vdW": 0.33, "r²SCAN+rVV10": 0.23, "range": "0.25 eV, 68% of their mean size", "signs": "agree"}, "energy_over_that_at_4.6_Å_eV": {"rev-vdW-DF2": -0.42, "RPBE": -0.41, "BEEF-vdW": -0.42, "r²SCAN+rVV10": -0.45, "range": "0.04 eV, 9% of their mean size", "signs": "agree"}, "in_rev-vdW-DF2": {"move_off_the_site_Å": 0.01, "height_over_the_clean_face's_outermost_atoms_Å": -2.24, "nearest_neighbours_Å": {"Ir": [2.68, 2.68, 2.72, 2.77, 2.77, 2.77, 2.77, 2.77, 2.79, 2.79, 2.82, 2.82]}, "bader_charge_e": 1.1, "largest_move_of_a_film_atom_Å": 0.08, "it_and_its_neighbours_Å": "Sn 0.00 0.00 -2.24; Ir 0.82 1.13 0.05; Ir -0.94 -1.03 0.05; Ir 1.73 -1.41 -3.78; Ir -0.90 -1.07 -4.62; Ir 0.87 1.10 -4.62; Ir -1.76 1.44 -0.65; Ir -1.75 -2.15 -2.22; Ir 1.75 2.15 -2.22; Ir -2.65 0.39 -3.03; Ir -0.91 2.52 -3.03; Ir 0.87 -2.52 -1.31; Ir 2.64 -0.35 -1.31"}}, {"site_under_the_outermost_atoms_Å": 4.6, "the_guest_lies": "in the site", "formation_energy_eV": {"rev-vdW-DF2": 0.83, "RPBE": 0.89, "BEEF-vdW": 0.75, "r²SCAN+rVV10": 0.68, "range": "0.21 eV, 27% of their mean size", "signs": "agree"}, "in_rev-vdW-DF2": {"move_off_the_site_Å": 0.03, "height_over_the_clean_face's_outermost_atoms_Å": -4.57, "nearest_neighbours_Å": {"Ir": [2.76, 2.76, 2.77, 2.77, 2.77, 2.77, 2.77, 2.78, 2.78, 2.78, 2.79, 2.79]}, "bader_charge_e": 1.04, "largest_move_of_a_film_atom_Å": 0.08, "it_and_its_neighbours_Å": "Sn 0.00 0.00 -4.57; Ir -2.62 0.35 -5.37; Ir -0.87 2.50 -5.37; Ir -0.84 -1.09 -2.17; Ir 0.90 1.04 -2.17; Ir 0.89 1.05 -6.96; Ir -0.85 -1.09 -6.96; Ir 1.76 -1.44 -6.15; Ir -1.76 1.44 -2.97; Ir 2.63 -0.37 -3.74; Ir 0.88 -2.50 -3.74; Ir 1.77 2.15 -4.57; Ir -1.76 -2.17 -4.57"}}], "run_times": ["rev-vdW-DF2 single points on a crystal at several volumes in VASP, 2 runs (1 to 2 atoms): 359 to 444 s each on 16 vCPUs (AMD EPYC).", "RPBE single points on a crystal at several volumes in VASP, 2 runs (1 to 2 atoms): 35 to 39 s each on 16 vCPUs (AMD EPYC, Intel Xeon).", "BEEF-vdW single points on a crystal at several volumes in VASP, 2 runs (1 to 2 atoms): 226 to 406 s each on 16 vCPUs (Intel Xeon).", "r²SCAN+rVV10 single points on a crystal at several volumes in VASP, 2 runs (1 to 2 atoms): 80 to 303 s each on 16 vCPUs (AMD EPYC).", "a search with the learned potential PET-MAD, 5 runs (56 atoms): 47 to 63 s each on 16 vCPUs (AMD EPYC).", "rev-vdW-DF2 relaxation of a slab in VASP, with the learned potential PET-MAD choosing the steps, 6 runs (56 atoms): 896 to 1,214 s each on 16 vCPUs (AMD EPYC, Intel Xeon).", "rev-vdW-DF2 single point on a slab in VASP, with Bader's charges by critic2, 5 runs (56 atoms): 419 to 899 s each on 16 vCPUs (AMD EPYC, Intel Xeon).", "RPBE, BEEF-vdW and r²SCAN+rVV10 single points on a slab in VASP, 5 runs (56 atoms): 1,812 to 4,702 s each on 16 vCPUs (AMD EPYC, Intel Xeon).", "rev-vdW-DF2 test for spin in VASP, 5 runs (56 atoms): 1,380 to 7,173 s each on 16 vCPUs (AMD EPYC, Intel Xeon)."]}